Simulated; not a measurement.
{"formula": "K3BaCe2O6", "space_group": "C2/m", "property": "Bader charges", "method": {"name": "r²SCAN+U (U = 1 eV on Ce), with Bader's analysis of the density", "program": "our DFT code", "known_error": "In our tests on over 100 crystals, our DFT code's and VASP's mean charges of an element differed by 0.01 e in the median, and by about 0.3 e at most, in perchlorates, where our DFT code's match a calculation with all the electrons."}, "notes": ["A Bader charge is not an oxidation state: in a salt it's usually smaller, and in an alloy it also counts how the atoms share the space.", "Our own script averages the atoms' charges, and gives any maximum of the density on a bond between two like atoms of a non-metal or metalloid to those atoms.", "Electrons between the atoms, as in an electride, count as an atom's unless the density has a maximum there.", "The remaining notes are on the crystal's structure and ground state.", "r²SCAN+U can choose the wrong magnetic order, or give one to a crystal that really has none."], "caution": "The crystal's structure or ground state is in some doubt; see the notes after the results.", "values": {"mean_charges_e": {"K": 0.81, "Ba": 1.49, "Ce": 2.19, "O": -1.39}, "mean_basin_volumes_Å3": {"K": 20.1, "Ba": 24.1, "Ce": 17.4, "O": 17.0}}, "structure": {"cell": {"a": 6.404, "b": 11.09, "c": 6.599, "beta": 109.07}, "sites": [["K", "2a", 0, 0, 0], ["K", "4g", 0, 0.3347, 0], ["Ba", "2d", 0, 0.5, 0.5], ["Ce", "4h", 0, 0.1668, 0.5], ["O", "4i", 0.1942, 0, 0.6952], ["O", "8j", 0.2492, 0.1857, 0.3061]], "relaxed_in": "r²SCAN+U (U = 1 eV on Ce)", "starting_structure": "a guess, made by putting other elements into another crystal's structure, and relaxing or resizing it with learned potentials"}, "ground_state": {"method": "r²SCAN+U", "program": "our DFT code", "energy_above_hull_meV_per_atom": 0, "magnetic_order": "ferromagnetic", "kind_of_order_is_decided_in_this_method": false}, "notes_on_the_results": {"notes": ["The remaining notes are on the crystal's structure and ground state.", "The magnetic order is undecided, since the lowest states are too close to rank with confidence.", "The ground state's Fermi level lies less than 0.1 eV above a gap of about 2.2 eV, with 1 electron between them for every 12 atoms, and less than 0.1 eV below a gap of about 1.0 eV, with 1 hole between them for every 12 atoms.", "The crystal comes out as a metal with its U, which suits insulators: a U favours moments, and an order of charges or orbitals that would open a gap can be missed."]}, "run_times": {"this_property": ["Our DFT code, r²SCAN+U single point with Bader charges (12 atoms, 8×8×8 k-mesh, spin-polarised): 90 s on 16 vCPUs (Intel Xeon)."]}}